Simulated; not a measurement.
{"formula": "Mn2Pt9Ag", "space_group": "P4/mmm", "property": "magnetic moments under pressure", "method": {"name": "r²SCAN, from cells of slightly less and more volume with the shape and atoms relaxed, at 0 K", "program": "dft", "known_error": "In our tests of r²SCAN on three strongly magnetic metals, the net moment's fall with pressure was within 12% of the measured one in two of them, but three times too small in YFe₂, and in 29 crystals whose d ln m/d ln V was 1 or more, another meta-GGA found no magnetic order in half, and typically differed by a factor of two in the rest."}, "notes": ["The values leave out spin–orbit coupling.", "The remaining notes are on the crystal's structure and ground state.", "r²SCAN can give a metal moments that are too large, or that the real one lacks, and can choose the wrong order."], "structure": {"cell": {"a": 3.93, "c": 11.798}, "sites": [["Mn", "2g", 0, 0, 0.3341], ["Pt", "1c", 0.5, 0.5, 0], ["Pt", "2e", 0, 0.5, 0.5], ["Pt", "2h", 0.5, 0.5, 0.336], ["Pt", "4i", 0, 0.5, 0.1723], ["Ag", "1a", 0, 0, 0]], "relaxed_in": "r²SCAN", "starting_structure": "a calculated one from the Alexandria database"}, "values": {"log_moment_slope_with_log_volume": 0.47, "hydrostatic_bulk_modulus_GPa": 223}, "ground_state": {"method": "r²SCAN", "program": "dft", "energy_above_hull_meV_per_atom": 20, "magnetic_order": "antiferromagnetic"}, "notes_on_the_results": {"notes": ["With 2% less and more volume (steps of 0.02 in ln V), and the shape and atoms relaxed, in the same magnetic order, the pressure changes by +4.71 and −4.22 GPa, which is a bulk modulus of 223 GPa. Each 1% of volume changes a by 0.33% and c by 0.33%.", "The integral of the spin density's size, which is 0.87 μB per atom, changes by −0.93% when squeezed and by +0.95% when stretched, so d ln m/d ln V is 0.47."]}, "run_times": {"this_property": ["r²SCAN relaxation in a fixed cell, 7 runs (24 atoms, 324 k-points, spin-polarised): from 56 s (1 step) to 3.0 min (3 steps) on 16 vCPUs (Intel Xeon), summing to 13 min."]}}